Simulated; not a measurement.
{"formula": "VGe2", "space_group": "Fddd", "property": "magnetic ordering temperature, exchange couplings and magnons", "method": {"name": "r²SCAN linear response, with a classical Monte Carlo", "program": "The DFT code and UppASD 6.0.2"}, "notes": ["The spins are turned slightly, with all the electrons free to relax, and the energy is mapped on E = −Σ J e·e over pairs of unit vectors, so a positive J favours parallel spins.", "The model leaves out anisotropy, which can hold a collinear order against a small gain.", "The Curie–Weiss temperature is much rougher than an ordering temperature, and can have the wrong sign where couplings compete.", "A coupling's neighbours are the number of such pairs that an atom of its first site has, on average.", "The remaining notes are on the crystal's structure and ground state.", "r²SCAN can give a metal moments that are too large, or that the real one lacks, and can choose the wrong order."], "caution": "Some of these results are doubtful; see the notes after them.", "values": {"curie_temperature_K": null, "mean_field_temperature_K": null, "curie_weiss_temperature_K": 197, "model_keeps_the_order": false, "magnon_bandwidth_meV": null, "mean_spins_with_what_they_induce_μB": {"V": 0.78}, "chief_couplings": [{"pair": "V–V", "distance_Å": 3.25, "neighbours": 4, "J_meV": 9.7}, {"pair": "V–V", "distance_Å": 4.72, "neighbours": 4, "J_meV": -1.9}, {"pair": "V–V", "distance_Å": 4.84, "neighbours": 2, "J_meV": 1.9}, {"pair": "V–V", "distance_Å": 4.88, "neighbours": 4, "J_meV": 2.7}, {"pair": "V–V", "distance_Å": 4.92, "neighbours": 4, "J_meV": 5.0}, {"pair": "V–V", "distance_Å": 6.03, "neighbours": 4, "J_meV": -1.9}]}, "structure": {"origin_choice": 2, "cell": {"a": 4.842, "b": 8.47, "c": 8.573}, "sites": [["V", "8a", 0.125, 0.125, 0.125], ["Ge", "16f", 0.125, 0.4569, 0.125]], "relaxed_in": "r²SCAN", "starting_structure": "a calculated one from the Alexandria database"}, "ground_state": {"method": "r²SCAN", "program": "dft", "energy_above_hull_meV_per_atom": 129, "magnetic_order": "ferromagnetic"}, "notes_on_the_results": {"notes": ["In this calculation it is a metal.", "All of one atom's couplings add up to: V +50.9 meV. The model fades them out between 12 and 24 Å, and each sum is of the faded ones, though the chief couplings are given whole.", "Cooled in UppASD, the model ends in a spiral with a period of about 38 Å, 0.05 meV per spin below this order. That gain is 0.2% of the cooled state's energy. In that state the V–V pairs at 3.25 Å that are parallel in this order have a mean cosine of +0.94, and the V–V pairs at 4.88 Å that are parallel in this order have a mean cosine of +0.77.", "In a classical Monte Carlo (UppASD) the cooled state orders at 122 K, against 197 K in mean field. Since that state isn't the collinear order that was calculated, neither of its temperatures is given as a value. Couplings from small turns may not hold so far from the calculated order, so they suggest only that turning some spins would lower it. Moments this small change their size as they turn, which the model leaves out, so the temperatures may be wrong by a factor of two or more.", "The response is on a k-mesh of 1,000 points, with a smearing of 0.1 eV.", "A metal's distant couplings converge slowly. In our test on 142 metals of up to 16 atoms, by the force theorem, a k-mesh 1.5 times as fine, with the couplings faded out by 36 Å, changed the mean-field temperature by a median 1%. It changed those stiffnesses and magnon speeds that we would give as values by a median 3%, and one in ten by over 14%, and it reversed the order's stability against small turns in 9 of the metals.", "The remaining notes are on the crystal's structure and ground state.", "Another structure of this formula, one from the Materials Project in space group P6_222, lies 34 meV per atom below the crystal."]}, "run_times": {"this_property": ["r²SCAN single point (6 atoms, 6×6×6 k-mesh, spin-polarised, light settings): 20 s on 4 vCPUs (Intel Xeon).", "r²SCAN single point with exchange couplings (6 atoms, 10×10×10 k-mesh, spin-polarised): 2.6 min on 8 vCPUs (AMD EPYC).", "UppASD, classical Heisenberg Monte Carlo temperature scan with the model's ground state and spin waves (2 spins and 1,316 couplings per cell, supercells of some thousands of spins): 6.1 min on 4 vCPUs (AMD EPYC).", "Together these used 47 vCPU-minutes."]}}